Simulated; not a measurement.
{"formula": "BaMg2Sb2", "space_group": "P-3m1", "property": "point defect", "of": {"defect": "Mg vacancy"}, "method": {"name": "r²SCAN+rVV10 supercell at one k-point, searched from several starting structures in PBEsol, corrected for its size, and set against HSE06's band edges", "program": "VASP 6.6.1, with our DFT code for the band edges and the permittivity, and pydefect 0.10.1 for the correction", "known_error": "This sort of defect wasn't checked systematically, but donors' levels deeper than 0.1 eV were 0.4 eV from measured ones on average, and anion vacancies' 0.6 eV, and localised holes were up to 0.8 eV too deep; formation energies were 0.5 eV off for Schottky and Frenkel pairs, nearly all in halides, and a like calculation of neutral oxygen vacancies was 0.8 eV off."}, "notes": ["Charges from +4 to −2 were calculated, in a supercell of 50 atoms whose images lie 11.6 Å apart. There, at one mean-value k-point, away from Γ, VASP relaxed 26 defect structures with PBEsol, and then, with r²SCAN+rVV10, the best at each charge that the defect held. A relaxation stops, often at its first step in the second functional, once it is predicted to gain under 4 meV more in the first or 8 meV in the second, and that gain is counted. One that runs out of steps may have up to 50 meV left. The size correction (after Kumagai and Oba) uses a static permittivity of 13.7 to 15.5 by axis.", "At a charge of 0 or above, the vacancy's holes can bond the anions around it in many ways. So further starting structures brought those anions together, or moved one towards the empty site. The most promising new structures, if any, were also relaxed in r²SCAN+rVV10, and count where it finds them clearly lower. A still lower one isn't ruled out.", "The remaining notes are on the crystal's structure and ground state.", "Without spin–orbit coupling, a narrow gap in r²SCAN+rVV10 of a compound of Sb, Te, Hg or Tl can be too wide as well as too narrow.", "With spin–orbit coupling a gap in r²SCAN+rVV10 is usually too narrow, so it needn't be nearer the real one than the gap without."], "caution": "Some of these results are doubtful; see the notes after them.", "structure": {"cell": {"a": 4.773, "c": 8.145}, "sites": [["Ba", "1a", 0, 0, 0], ["Mg", "2d", "1/3", "2/3", 0.3764], ["Sb", "2d", "1/3", "2/3", 0.7316]], "relaxed_in": "r²SCAN+rVV10", "starting_structure": "a measured one from the Crystallography Open Database"}, "values": {"host_band_gap_eV": 1.36, "stable_charges": null, "transition_levels": [{"charges": "0/-1", "above_valence_band_eV": null, "below_conduction_band_eV": null}, {"charges": "-1/-2", "above_valence_band_eV": 0.29, "below_conduction_band_eV": 1.07}], "formation_energy_with_fermi_level_at_valence_band_top_eV": {"0": null, "-1": 2.47, "-2": 2.76}, "formation_energy_with_fermi_level_in_mid_gap_eV": 1.39, "growth_for_these_energies": {"favours_the_defect": "most", "chemical_potentials_from_elements_at_0_K_eV": {"Mg": -1.04}, "in_equilibrium_with": ["solid BaSb₂ from the Materials Project"]}, "opposite_growth": {"chemical_potentials_from_elements_at_0_K_eV": {"Mg": 0.0}, "in_equilibrium_with": ["elemental Mg"], "adds_to_formation_energy_eV": 1.04}, "unpaired_electrons": {"-1": 1, "-2": 0}}, "ground_state": {"method": "r²SCAN+rVV10", "program": "our DFT code", "energy_above_hull_meV_per_atom": 0, "magnetic_order": "none"}, "notes_on_the_results": {"notes": ["Aligned by the mean electrostatic potential, HSE06's valence-band top lies 0.17 eV below r²SCAN+rVV10's, and its conduction-band bottom 0.09 eV above r²SCAN+rVV10's, whose gap is 1.10 eV with the supercell's settings. These values leave out spin–orbit coupling, which narrows the ground state's gap by 0.21 eV. Unless it is said below, a deep level stays put while those edges move, so its depth changes by that edge's shift.", "The level (0/−1) isn't given: a further hole may well be held like the one before it, but this method can't show how deeply. At the level (−1/−2) the hole is localised on a single Sb (one with 3 Ba and 3 Mg neighbours), though it is at the point of spreading. Its energy is taken from the orbital that it empties, in the distorted cell with that orbital filled, since r²SCAN would spread it out, and moves with the valence-band top from r²SCAN to HSE06. In our tests holes that spread this far over their neighbours came out 0.2 to 0.3 eV too deep in a cell of the usual size. So this acceptor may really be shallow.", "At a charge of −2, its 4 nearest Sb (at first 2.89 Å away) move about 0.1 Å outwards, and its 3 nearest Mg (at first 3.41 Å away) move about 0.2 Å inwards. At a charge of +2, one Sb atom nearby moves 2.8 Å, into the empty site, and then has 3 Sb at 3.06 Å and 3 Mg at 3.46 to 3.49 Å. At a charge of −1 the defect has the localised hole. 47% of its orbital is on one Sb, with 6% on another Sb, 4.8 Å away. The first Sb's 3 bonds to Mg, of 2.83 Å, lengthen by between 0.16 and 0.22 Å, and its 3 bonds to Ba, of 3.44 to 3.48 Å, lengthen by between 0.08 and 0.11 Å.", "The following capture's numbers are only for information, and aren't settled, since the carrier is loosely trapped, and in GaN such a one's emission came out 0.8 eV too low. At a charge of −1 the defect can capture an electron from the conduction-band bottom, which frees 1.08 eV. The atoms then move, by 3.0 amu^½ Å in mass-weighted distance, and give 0.47 eV to phonons, so the emission peaks at 0.61 eV. Of that relaxation, 0.09 eV is the correction for the cell's size, mostly for the ions' polarisation beyond it. The motion and its forces are only those within the cell. By the forces that set off that motion, the phonons' mean energy is 25 meV, and so the Huang–Rhys factor is 19. That makes the band 0.25 eV wide at half its height in the cold, and 0.38 eV at 300 K. The two states' parabolas cross 0.20 eV up, which is the classical barrier to capture without light. Any error in HSE06's gap passes into these energies.", "These further numbers aren't settled. A state at a charge of +3 isn't counted, since this method can't put a further, loosely held hole on the same footing as the trapped first one. If it is counted, then by r²SCAN+rVV10's own states, at +4, +3, +2, +1, 0 and −2, without the trapped one, (+3/+2) lies 0.01 eV above the valence-band top, and (+2/−2) lies 0.10 eV above the valence-band top.", "Whether a charge more positive than 0 is stable isn't known, since that turns on an energy that this method can't give.", "These numbers aren't settled, and are only for information. The charges that came out stable are +2, −1 and −2. With the Fermi level at the valence-band top, the formation energy came out at 2.37 eV at a charge of +2 and 2.44 eV or less at 0. A bound isn't a run's energy, but that of the next charge with a weakly bound carrier added. Counted from the valence-band top, the runs put the level (+2/−1) at 0.04 eV.", "At a charge of +2 it has in effect become Sb on Mg's site beside a vacancy of Sb. No barrier to that change was calculated, so a plain vacancy may persist, with other levels. Only the nearest neighbours are listed, so longer bonds may be left out.", "The remaining notes are on the crystal's structure and ground state.", "Learned potentials relaxed some other structures of this formula and put them higher, and DFT didn't calculate them, so one may still be lower."]}, "run_times": {"this_property": ["Our DFT code, r²SCAN single point, 2 runs (5 atoms): 6 s (75 k-points) and 9 s (288 k-points) on 4 vCPUs.", "Our DFT code, r²SCAN single point with band energies, 3 runs (5 atoms, 75 k-points): from 7 s (bands at 18 k-points) to 12 s (bands at 68 k-points) on 4 vCPUs (AMD EPYC), summing to 30 s.", "Our DFT code, HSE06 single point with band energies (5 atoms, 144 k-points, bands at 2 k-points): 50 s on 16 vCPUs (AMD EPYC).", "Our DFT code, r²SCAN single point with band energies (5 atoms, 144 k-points, bands at 4 k-points): 7 s on 4 vCPUs (AMD EPYC).", "Our DFT code, r²SCAN DFPT Γ-point phonons, permittivity and Born charges with their ground state (5 atoms, 144 k-points, 405-point k-mesh for the density and further k-points of its own for the field's response): 33 s on 16 vCPUs (AMD EPYC).", "pydefect, finite-size charge corrections, 28 runs: 2 to 3 s each on 4 vCPUs (AMD EPYC), summing to 66 s.", "Its runs, timed or not, include those on the perfect crystal, and any on an element, but not those behind its hull of competing phases."]}}